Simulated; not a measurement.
{"formula": "AgBiPdF6", "space_group": "P4_2nm", "property": "magnetic ordering temperature, exchange couplings and magnons", "method": {"name": "r²SCAN fit to collinear orders' energies, with a classical Monte Carlo", "program": "The DFT code and UppASD 6.0.2", "known_error": "On insulators in our tests, it came within a quarter of the measured ordering temperature for 8 of 17, and was mostly too high."}, "notes": ["The couplings are from the energies of collinear orders, with the relaxed crystal held. 12 runs were made, in cells of up to 36 atoms. The k-meshes have 18 to 36 points.", "The magnons are from linear spin-wave theory without anisotropy.", "The Curie–Weiss temperature is much rougher than an ordering temperature, and can have the wrong sign where couplings compete.", "A coupling's neighbours are the number of such pairs that an atom of its first site has, on average.", "With the same couplings, quantum spins S would have mean-field and Curie–Weiss temperatures (S + 1)/S times as large as these classical ones.", "The values leave out spin–orbit coupling.", "The remaining notes are on the crystal's structure and ground state.", "With spin–orbit coupling a gap in r²SCAN is usually too narrow, so it needn't be nearer the real one than the gap without.", "r²SCAN can choose the wrong magnetic order, or give one to a crystal that really has none."], "caution": "Some of these results are doubtful; see the notes after them.", "values": {"neel_temperature_K": 7.7, "mean_field_temperature_K": 15, "curie_weiss_temperature_K": -23, "model_keeps_the_order": true, "magnon_bandwidth_meV": 5.6, "fastest_magnon_speed_km_per_s": 1.7, "mean_spins_with_what_they_induce_μB": {"Pd": 2.0}, "chief_couplings": [{"pair": "Pd–Pd", "distance_Å": 5.25, "neighbours": 4, "spins": "opposed", "J_meV": -1.18}, {"pair": "Pd–Pd", "distance_Å": 6.54, "neighbours": 4, "spins": "parallel", "J_meV": 0.16}, {"pair": "Pd–Pd", "distance_Å": 6.54, "neighbours": 4, "spins": "opposed", "J_meV": -0.05}, {"pair": "Pd–Pd", "distance_Å": 7.43, "neighbours": 2, "spins": "parallel", "J_meV": -0.86}]}, "structure": {"cell": {"a": 5.253, "c": 10.773}, "sites": [["Ag", "2a", 0, 0, 0], ["Bi", "2a", 0, 0, 0.332], ["Pd", "2a", 0, 0, 0.666], ["F", "4c", 0.1822, 0.1822, 0.5055], ["F", "4c", 0.1962, 0.1962, 0.817], ["F", "4c", 0.207, 0.207, 0.1793]], "relaxed_in": "r²SCAN", "starting_structure": "a calculated one from the Alexandria database"}, "ground_state": {"method": "r²SCAN", "program": "dft", "energy_above_hull_meV_per_atom": 78, "magnetic_order": "antiferromagnetic"}, "notes_on_the_results": {"notes": ["They are fitted to E = −Σ J e·e over pairs of unit vectors, so a positive J favours parallel spins. There are 4 couplings, out to 7.4 Å, which take in those of longer bonds. The fit has no separate term for one bond within that reach, at 7.43 Å, so its coupling is either missing or taken in by others. The fit misses the energies by 0.01 meV per spin, where those energies span 5.4 meV per spin.", "All of one atom's couplings add up to: Pd +3.85 meV. In such a sum each counts as positive where it favours this order. In the model, parallel spins lie 4.9 meV per spin above this order, with the structure held.", "In the model this order is stable against every small turn, so no spiral, canting or other order lies lower.", "Couplings that oppose this order cancel 31% of those that favour it. The Monte Carlo's figure is sensitive to errors in that share.", "The remaining notes are on the crystal's structure and ground state.", "The ground state's band edges weren't searched for again with spin–orbit coupling, so its gap with that may be too wide.", "Without a U, the gap in r²SCAN of a compound with moments on an open d shell can be several times too narrow."]}, "run_times": {"this_property": ["r²SCAN single point, 9 runs (36 atoms, spin-polarised): from 15 s (3×3×3 k-mesh) to 36 s (24 k-points) on 16 vCPUs (AMD EPYC), summing to 3.2 min.", "r²SCAN single point, 3 runs (spin-polarised): from 20 s (18 atoms, 36 k-points) to 48 s (36 atoms, 18 k-points) on 4 vCPUs (AMD EPYC), summing to 94 s.", "UppASD, classical Heisenberg Monte Carlo temperature scan with the model's ground state and spin waves (4 spins and 28 couplings per cell, supercells of some thousands of spins): 37 s on 16 vCPUs (AMD EPYC).", "Together these used 68 vCPU-minutes."]}}